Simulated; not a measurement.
{"formula": "KNaScF5", "space_group": "C2/c", "property": "effective masses", "method": {"name": "r²SCAN without spin–orbit coupling or phonons, as the bare bands' conductivity masses, averaged over each edge's carriers at 300 K", "program": "The DFT code and BoltzTraP2 26.3.1", "known_error": "We have no test on bands as narrow as its holes', whose masses depend strongly on the functional, and whose real carriers often hop as small polarons, while in our tests the electrons' masses of 12 semiconductors were 8% off HSE06's."}, "notes": ["A carrier's mass is the harmonic mean over directions.", "The distance to the next band is the least at one k-point, among the states within 0.1 eV of the edge.", "A density-of-states mass gives the effective density of states at 300 K, and can lie under the conductivity mass where a band isn't parabolic.", "Values are capped at 50 mₑ. A heavier mass is only rough, and the interpolation's noise can make it far too light.", "Coordinates of k are in the reciprocal axes of the conventional cell.", "The remaining notes are on the crystal's structure and ground state.", "The gap of a halide in r²SCAN is typically 25 to 35% too narrow, by our tests."], "values": {"electron_mass_mₑ": 1.4, "electron_masses_by_direction_mₑ": {"at 14° from c": 0.99, "at 14° from the normal to the bc plane": 1.7, "along b": 1.8}, "electron_density_of_states_mass_mₑ": 1.1, "effective_density_of_conduction_states_at_300_K_per_cm3": 3e+19, "conduction_bottom_at": "Γ", "distance_to_the_next_conduction_band_eV": 0.1, "hole_mass_mₑ": 18, "hole_masses_by_direction_mₑ": {"along b": 9.2, "at 6° from a": 21, "at 6° from the normal to the ab plane": "over 50"}, "hole_density_of_states_mass_mₑ": 23, "effective_density_of_valence_states_at_300_K_per_cm3": 2.7e+21, "valence_top_at": "zone-boundary point k = (0.5, 0.5, −0.5)", "distance_to_the_next_valence_band_eV": 0.0}, "structure": {"cell": {"a": 6.914, "b": 10.233, "c": 7.826, "beta": 108.87}, "sites": [["K", "4e", 0, 0.3339, 0.25], ["Na", "4e", 0, 0.6796, 0.25], ["Sc", "4a", 0, 0, 0], ["F", "4e", 0, 0.0597, 0.25], ["F", "8f", 0.0909, 0.1822, 0.5826], ["F", "8f", 0.2054, 0.4512, 0.9391]], "relaxed_in": "r²SCAN", "starting_structure": "a calculated one from the Alexandria database"}, "ground_state": {"method": "r²SCAN", "program": "dft", "energy_above_hull_meV_per_atom": 45, "magnetic_order": "none"}, "notes_on_the_results": {"notes": ["Holes, whose edge lies at the zone-boundary point k = (0.5, 0.5, −0.5): 9.21 mₑ along b, 20.9 at 6° from a and 150 at 6° from the normal to the ab plane, with a harmonic mean of 18.4. Their density-of-states mass, with all bands and valleys, is 22.8 mₑ. At the edge's own wavevector, the next band lies 0.16 eV lower. Among the states within 0.1 eV of the edge, that vertical distance falls to zero."]}, "run_times": {"this_property": ["r²SCAN single point with band energies, 5 runs (16 atoms, 45 k-points): from 19 s (bands at 63 k-points) to 31 s (bands at 320 k-points) on 16 vCPUs (Intel Xeon), summing to 2.0 min.", "BoltzTraP2, band interpolation and Boltzmann transport (16 atoms, 15 bands, 488 irreducible k-points): 12 s on 4 vCPUs (AMD EPYC).", "Together these used 33 vCPU-minutes."]}}